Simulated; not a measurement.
{"formula": "Y3Fe", "space_group": "Pnma", "property": "electric field gradients and quadrupole couplings", "method": {"name": "r²SCAN", "program": "dft", "known_error": "In our tests on 74 crystals, none a known magnet or with a U, 83 quadrupole couplings lay typically 10% from the measured ones, but small ones can be far off, and in four salts with nearly degenerate d orbitals Fe's Mössbauer splittings were mostly 1.6 to 3 times too large."}, "notes": ["The gradients are for atoms at rest. Vzz is the tensor's principal value of largest size. A site's number counts its element's sites in the structure's order.", "The gradients are those of the magnetic state, whose order, uneven filling of the orbitals or slight distortion can give a site a gradient or an asymmetry that the structure's symmetry forbids. Where it makes a site's atoms differ, the largest is given.", "The remaining notes are on the crystal's structure and ground state.", "r²SCAN puts the magnetic metals Cr, Fe and Co too low in energy beside many of their compounds, so one that has been made can seem unstable, most of all where that element is among its competing phases.", "r²SCAN can give a metal moments that are too large, or that the real one lacks, and can choose the wrong order."], "caution": "Some of these results are doubtful; see the notes after them.", "values": {"sites": {"Y1": {"Vzz_1e21_V_per_m2": -3.59, "asymmetry": 0.28}, "Y2": {"Vzz_1e21_V_per_m2": -5.56, "asymmetry": 0.23}, "Fe": {"Vzz_1e21_V_per_m2": -2.33, "asymmetry": 0.55, "Vzz_axis": "towards a neighbouring Y"}}}, "structure": {"cell": {"a": 7.265, "b": 9.333, "c": 6.455}, "sites": [["Y", "4c", 0.0437, 0.25, 0.1281], ["Y", "8d", 0.1781, 0.0625, 0.6704], ["Fe", "4c", 0.389, 0.25, 0.9631]], "relaxed_in": "r²SCAN", "starting_structure": "a calculated one from the Alexandria database"}, "ground_state": {"method": "r²SCAN", "program": "dft", "energy_above_hull_meV_per_atom": 132, "magnetic_order": "antiferromagnetic"}, "notes_on_the_results": {"notes": ["By Löwdin's projections, Fe's d orbitals hold 6.85 electrons, and dxy + dx²−y² − (dxz + dyz)/2 − dz² is −0.05, with z along the axis of Vzz. These counts move charge from anions to cations, so they compare only between sites with like neighbours, and to about 0.03 electron. A positive imbalance makes Vzz more positive, but uneven p orbitals, which aren't counted, often outweigh it.", "At Y1 and Y2, a coarser mesh of k-points may change the gradient by up to a quarter, or by 0.04 × 10²¹ V/m² where it is small."]}, "run_times": {"this_property": ["r²SCAN single point with electric field gradients, 2 runs (16 atoms, spin-polarised): 2.0 min (200 k-points) and 3.9 min (420 k-points) on 16 vCPUs (AMD EPYC).", "r²SCAN single point (16 atoms, 200 k-points, spin-polarised): 2.0 min on 16 vCPUs (AMD EPYC).", "Together these used 2.1 vCPU-hours."]}}